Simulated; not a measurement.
{"formula": "FeNi2Rh", "space_group": "P4/mmm", "property": "magnetic ground state among collinear orders", "method": {"name": "r²SCAN", "program": "dft", "known_error": "On metals of V to Ni other than oxides and halides in our tests, it told rightly whether a magnet has a net moment or is an antiferromagnet in 82 of 96, made strong magnets' net moments 14% too large on average, and gave moments to 13 of 22 that have no magnetic order. Its competing phases and elements may have used any of our builds. Put on one zero, their energies agreed within 0.13 meV per atom in nine of ten, but about one magnetic run in fifty ended in another state."}, "notes": ["The moments are spins alone, and a site's is that within a sphere whose radius is about 0.4 of its atom's shortest bond.", "Moments that are too large can reverse the polarisation's sign, as they do in iron.", "In our tests r²SCAN made most magnetic metals' net moments too large, a few by over half. A weak moment can be several times too large, and even a large one may not be real."], "caution": "Some of these results are doubtful; see the notes after them.", "structure": {"cell": {"a": 3.595, "c": 3.676}, "sites": [["Fe", "1a", 0, 0, 0], ["Ni", "2e", 0, 0.5, 0.5], ["Rh", "1c", 0.5, 0.5, 0]], "relaxed_in": "r²SCAN", "starting_structure": "a calculated one from the Alexandria database"}, "values": {"magnetic_order": "ferromagnetic", "kind_of_order_is_decided_in_this_method": true, "net_moment_μB_per_formula_unit": 5.5, "magnetisation_T": 1.35, "site_moments_μB": {"Fe": 3.27, "Ni": 0.88, "Rh": 0.78}, "spin_polarisation_at_fermi_level_percent": -30, "list_of_orders": [{"order": "parallel spins", "energy_meV_per_magnetic_atom": 0}, {"order": "spins opposed in none of the Fe–Fe pairs at 3.60 Å and half at 3.68 Å", "energy_meV_per_magnetic_atom": 73}, {"order": "spins opposed in half of the Fe–Fe pairs at 3.60 Å and all at 3.68 Å", "energy_meV_per_magnetic_atom": 113}, {"order": "spins opposed in none of the Fe–Fe pairs at 3.60 Å and all at 3.68 Å", "energy_meV_per_magnetic_atom": 119}, {"order": "spins opposed in all of the Fe–Fe pairs at 3.60 Å and none at 3.68 Å", "energy_meV_per_magnetic_atom": 130}]}, "ground_state": {"method": "r²SCAN", "program": "dft", "energy_above_hull_meV_per_atom": 0}, "notes_on_the_results": {"notes": ["By their coarse meshes of k-points, the list's energies can be several meV off.", "The polarisation is averaged over about 0.1 eV, and is negative since it favours the minority spin.", "This is the lowest state found from nine collinear starts. The list's distances and energies, per Fe or Ni atom, are from rougher runs with fewer k-points, on the structure relaxed from parallel spins. With the two compared states relaxed and with the full k-points, the best other state of short period (spins opposed in half of the pairs at 3.60 Å and all at 3.68 Å) lies 111 meV per Fe or Ni atom higher. An order that turns over less often, as with two layers up and two down, or unevenly, as with one spin in four, lies closer to parallel spins, at +73 meV per Fe or Ni atom in the rougher runs, but isn't counted as the best other state. The list leaves out further states, from +125 up.", "The ground state leaves out spin–orbit coupling, which is strong on Rh, and can change or remove the moments, and with them the order and any gap."]}}